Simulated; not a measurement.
{"formula": "Rb6MnSe4", "space_group": "P6_3mc", "property": "electric field gradients and quadrupole couplings", "method": {"name": "r²SCAN+rVV10", "program": "dft", "known_error": "In our tests on 74 crystals, none a known magnet or with a U, 83 quadrupole couplings lay typically 10% from the measured ones, but small ones can be far off, and in four salts with nearly degenerate d orbitals Fe's Mössbauer splittings were mostly 1.6 to 3 times too large."}, "notes": ["The gradients are for atoms at rest. Vzz is the tensor's principal value of largest size. A coupling is the size of eQVzz/h, for the isotope's tabulated quadrupole moment Q (Stone, IAEA, INDC(NDS)-0833, 2021). A site's number counts its element's sites in the structure's order.", "The gradients are those of the magnetic state, whose order, uneven filling of the orbitals or slight distortion can give a site a gradient or an asymmetry that the structure's symmetry forbids. Where it makes a site's atoms differ, the largest is given. An NQR line leaves out the hyperfine field of that order, which would split it.", "The remaining notes are on the crystal's structure and ground state.", "Without a U, the gap in r²SCAN+rVV10 of a compound with moments on an open d shell can be several times too narrow.", "r²SCAN+rVV10 can choose the wrong magnetic order, or give one to a crystal that really has none."], "values": {"sites": {"Rb1": {"Vzz_1e21_V_per_m2": 4.26, "asymmetry": 0.59, "isotope": "87Rb", "quadrupole_coupling_size_MHz": 13.8, "highest_NQR_line_MHz": 7.26}, "Rb2": {"Vzz_1e21_V_per_m2": -4.79, "asymmetry": 0.04, "isotope": "87Rb", "quadrupole_coupling_size_MHz": 15.5, "highest_NQR_line_MHz": 7.74}, "Mn": {"Vzz_1e21_V_per_m2": 0.22, "asymmetry": 0.02, "Vzz_axis": "along c (towards a neighbouring Se)", "isotope": "55Mn", "quadrupole_coupling_size_MHz": 1.72, "highest_NQR_line_MHz": 0.515}, "Se1": {"Vzz_1e21_V_per_m2": 5.4, "asymmetry": 0.0}, "Se2": {"Vzz_1e21_V_per_m2": 7.62, "asymmetry": 0.24}}}, "structure": {"cell": {"a": 10.58, "c": 8.166}, "sites": [["Rb", "6c", 0.147, 0.853, 0], ["Rb", "6c", 0.4728, 0.5272, 0.3158], ["Mn", "2b", "1/3", "2/3", 0.7007], ["Se", "2b", "1/3", "2/3", 0.0176], ["Se", "6c", 0.1986, 0.8014, 0.6036]], "relaxed_in": "r²SCAN+rVV10", "starting_structure": "a guess, made by putting other elements into another crystal's structure, and relaxing or resizing it with learned potentials"}, "ground_state": {"method": "r²SCAN+rVV10", "program": "dft", "energy_above_hull_meV_per_atom": 0, "magnetic_order": "antiferromagnetic"}, "notes_on_the_results": {"notes": ["Among the atoms of Mn, Vzz lies along 2 different directions.", "By Löwdin's projections, Mn's d orbitals hold 5.36 electrons, and dxy + dx²−y² − (dxz + dyz)/2 − dz² is 0.00, with z along the axis of Vzz. These counts move charge from anions to cations, so they compare only between sites with like neighbours, and to about 0.03 electron. A positive imbalance makes Vzz more positive, but uneven p orbitals, which aren't counted, often outweigh it.", "The remaining notes are on the crystal's structure and ground state.", "The spins lie 7.3 Å or more apart and hardly couple, so they would be paramagnetic at all but the lowest temperatures."]}, "run_times": {"this_property": ["r²SCAN+rVV10 single point with electric field gradients (44 atoms, 40 k-points, spin-polarised): 7.8 min on 16 vCPUs (Intel Xeon).", "r²SCAN+rVV10 single point (44 atoms, 40 k-points, spin-polarised): 3.9 min on 16 vCPUs (AMD EPYC).", "Together these used 3.1 vCPU-hours."]}}